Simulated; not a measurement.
{"formula": "Ti2NbSi6", "space_group": "C222", "property": "surface energy and work function", "of": {"face": "(0 1 0)", "terminations": ["Nb, with 2 Si at 0.66 Å beneath it as cut", "2 Si, with Si at 0.68 Å beneath it as cut"]}, "method": {"name": "r²SCAN on a slab", "program": "dft", "known_error": "In our r²SCAN tests, work functions were 0.2 eV too low on average and up to 0.7 (37 faces of 16 crystals), and five elements' mean surface energies within 21% of measurement; compounds' are untested."}, "notes": ["The surface stress is rough: in our test on one face of a metal, it went from 0.8 to 1.9 N/m with the mesh and the thickness.", "The cut breaks 22.5 Si–Si (2.53 to 2.82 Å), 16.0 Nb–Si (2.62 to 2.75 Å), 12.8 Ti–Si (2.71 Å) and 6.4 Ti–Nb (3.22 Å) bonds per nm², for the two new faces together.", "The slab's two sides differ, so its energy and stress are their means, and any pair of numbers is in the order of the terminations.", "The slab is bare and stoichiometric. A learned potential (PET-OMat) chose its cut and starting positions, from which r²SCAN relaxed it, with its middle held. A reconstruction may have been missed, and no other thickness was tried."], "structure": {"cell": {"a": 4.745, "b": 8.186, "c": 6.571}, "sites": [["Ti", "4k", 0.25, 0.25, 0.6672], ["Nb", "2a", 0, 0, 0], ["Si", "4g", 0, 0.3365, 0], ["Si", "8l", 0.237, 0.4193, 0.3358]], "relaxed_in": "r²SCAN", "starting_structure": "a calculated one, made by putting other elements into a structure from the Materials Project or the Crystallography Open Database and relaxing it with the learned potential PET-OMat", "slab": {"atoms": 27, "thickness_A": 12.3, "surface_cell": {"a": 4.75, "b": 6.57, "gamma": 90.0}}}, "values": {"mean_surface_energy_J_per_m2": 2.16, "work_function_eV": [3.45, 4.36], "mean_tensile_surface_stress_averaged_over_directions_N_per_m": 0.7, "outer_atoms_move_out_from_slab_middle_A": [{"Nb": -0.2}, {"Si": -0.34}]}, "ground_state": {"method": "r²SCAN", "program": "dft", "energy_above_hull_meV_per_atom": 14, "magnetic_order": "none"}, "notes_on_the_results": {"notes": ["Another cut of this face gives 2.14 J/m²."]}, "run_times": {"this_property": ["The learned potential PET-OMat, first guess at the structure, which DFT may not use (9 atoms): 8 s on 4 vCPUs (Intel Xeon).", "The learned potential PET-OMat, screening and relaxations of candidate slabs, 3 runs (at most 112 atoms): from 46 s (1 face) to 4.3 min (14 faces) on 16 vCPUs (AMD EPYC), summing to 6.5 min.", "r²SCAN relaxation in a fixed cell (18 atoms, 64 k-points, cell with vacuum, 6 steps): 75 s on 4 vCPUs (Intel Xeon Platinum 8375C).", "r²SCAN relaxation in a fixed cell, 4 runs (cell with vacuum): from 46 s (27 atoms, 48 k-points, 6 steps) to 94 s (54 atoms, 24 k-points, 6 steps) on 16 vCPUs (Intel Xeon), summing to 4.8 min.", "r²SCAN single point (18 atoms, 144 k-points, cell with vacuum): 52 s on 4 vCPUs (AMD EPYC).", "r²SCAN single point, 9 runs: from 8 s (9 atoms, 1,440 k-points) to 88 s (27 atoms, 108 k-points, cell with vacuum) on 16 vCPUs (Intel Xeon), summing to 7.1 min.", "Together these used 5.1 vCPU-hours.", "These runs were for 5 cuts of its faces together."]}}